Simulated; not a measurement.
{"formula": "ZnRh2O4", "space_group": "Fd-3m", "property": "quasiparticle band gap", "method": {"name": "G₀W₀ from r²SCAN with the DFT code's correction for the incomplete basis and the self-energy's off-diagonal terms, without phonons or spin–orbit coupling, but for the values that name the coupling", "program": "The DFT code, with the basis correction and the off-diagonal terms from", "known_error": "In our tests on 13 compounds of Ru, Pd, Os, Ir or Pt, G₀W₀ from r²SCAN with the basis correction and the self-energy's diagonal alone missed 8 measured band gaps by 0.1 eV on average (by 13% in the median) and by 0.3 at worst, and was too wide in 5 and too narrow in 3. It lay from 0.12 eV below to 0.54 eV above the 5 measured optical gaps, which excitons can lower, and differed from them by 10% in the median. Spin–orbit coupling was included in those tests. No compound of Rh was in those tests. No compound in those tests contains O, or has a measured gap over 2 eV, so the error may be larger here. This record also has the off-diagonal terms, which usually narrow the gaps of Zn's oxides. With them, we have no test against measurement on like compounds."}, "notes": ["For the gap with spin–orbit coupling, each band edge is moved as the coupling moves it in r²SCAN.", "Excitons absorb light below this gap: by some tens of meV in a covalent semiconductor, by up to several tenths of an eV in an oxide, and by 1 to 4 eV where molecular ions or separate groups, such as NO₂⁻ or VO₄³⁻, hold them.", "Coordinates of k are in the reciprocal axes of the conventional cell."], "values": {"band_gap_eV": 2.48, "gap_type": "direct", "valence_top_at": "near k = (0.95, 0, 0)", "conduction_bottom_at": "near k = (0.95, 0, 0)", "least_direct_gap_eV": 2.48, "numerical_error_eV": 0.26, "quasiparticle_weight_at_valence_top": 0.72, "quasiparticle_weight_at_conduction_bottom": 0.76, "gap_between_the_same_states_in_r²SCAN_eV": 1.38, "gap_between_the_same_states_with_bare_exchange_eV": null, "band_gap_with_spin_orbit_eV": 2.49, "least_direct_gap_with_spin_orbit_eV": 2.49}, "measured": ["Measured: band gap 2.1 eV (normal spinel, approximate; ligand-field gap).", "Measured: band gap 2.2 eV (spinel, approximate value).", "Measured: band gap 2.2 eV (spinel, approximate).", "Measured: band gap 2.1 eV (normal spinel, approximate value, ligand-field gap).", "Measured: optical gap 2.1 eV (absorption onset, p-type)."], "structure": {"origin_choice": 2, "cell": {"a": 8.521}, "sites": [["Zn", "8a", 0.125, 0.125, 0.125], ["Rh", "16d", 0.5, 0.5, 0.5], ["O", "32e", 0.2599, 0.2599, 0.2599]], "relaxed_in": "r²SCAN", "starting_structure": "a measured one from the Crystallography Open Database"}, "ground_state": {"method": "r²SCAN", "program": "dft", "energy_above_hull_meV_per_atom": 0, "band_gap_eV": 1.38, "magnetic_order": "none"}, "notes_on_the_results": {"notes": ["On 125 k-points, with the screening and the empty bands cut off at 100 eV, G₀W₀'s gap is an unconverged 2.20 eV between the two states that form the edges with the basis correction, but before the bands mix. Extrapolating the mesh, from 64 and 125 points, changes that by 0.00 eV. The DFT code's own correction for the incomplete basis, taken from two further runs on that finer mesh, one without it and one with it and with the program's own choice of bands and screening cutoff, changes it by +0.28 eV. The self-energy's off-diagonal terms, which let the bands mix, are from one more run on that mesh, and change the gap by −0.01 eV. An edge lies between the mesh's points, where the correction is interpolated. The numerical error is about ±0.26 eV, mostly from the basis. The basis's share of that error isn't measured for this crystal, but is taken as 40% of the correction, and at least 0.25 eV. That of the mixing isn't estimated, and is left out.", "An edge lies at a k-point that only the coarser mesh has, so the gap with bare exchange isn't given.", "Where r²SCAN mixes Zn's filled 3d levels into the valence top, the off-diagonal terms can undo part of that and raise the top, though no second code has checked by how much.", "The weights Z, the gaps between the same states and any remark on the bands' order are for the states before they mix.", "The compact d levels of Rh and Zn converge very slowly with the basis in GW, so where they form a band edge, the gap rests on the DFT code's correction for that basis, and may be off by a few tenths of an eV. Its accuracy isn't established for Rh and Zn, where the error may be larger.", "Spin–orbit coupling changes r²SCAN's gap by under 0.02 eV.", "The quasiparticle equation is linearised, but for the off-diagonal terms' effect, which is the difference between its roots with and without them. The weights Z are from the runs without the basis correction.", "The DFT code gives the quasiparticle levels and their correction for the basis, and our own scripts extrapolate them in k-points and interpolate them onto a denser mesh of k-points."]}, "run_times": {"this_property": ["G₀W₀@r²SCAN quasiparticle energies with their ground state (14 atoms, 4×4×4 k-mesh, 421 bands, 100 eV screening cutoff): 28 s on 4 vCPUs (AMD EPYC).", "G₀W₀@r²SCAN quasiparticle energies with their ground state (14 atoms, 5×5×5 k-mesh, 421 bands, 100 eV screening cutoff): 20 s on 16 vCPUs (AMD EPYC).", "r²SCAN single point with band energies (14 atoms, 4×4×4 k-mesh, bands at 13 k-points): 4 s on 4 vCPUs (AMD EPYC 9R45).", "G₀W₀@r²SCAN quasiparticle energies without the basis correction, with their ground state (14 atoms, 5×5×5 k-mesh, 421 bands, 100 eV screening cutoff): 2.6 min on 4 vCPUs (Intel Xeon).", "G₀W₀@r²SCAN quasiparticle energies with the basis correction, with their ground state (14 atoms, 5×5×5 k-mesh, 299 bands, 100 eV screening cutoff): 2.8 min on 4 vCPUs (Intel Xeon).", "G₀W₀@r²SCAN quasiparticle energies with the basis correction and off-diagonal terms, with their ground state (14 atoms, 5×5×5 k-mesh, 299 bands, 100 eV screening cutoff): 97 s on 4 vCPUs (Intel Xeon).", "r²SCAN+SOC single point with band energies (14 atoms, 4×4×4 k-mesh, with a search for the band edges over many further k-points): 9 s on 16 vCPUs (AMD EPYC).", "r²SCAN single point with band energies (14 atoms, 4×4×4 k-mesh, bands at 3 k-points): 6 s on 4 vCPUs (AMD EPYC).", "Together these used 38 vCPU-minutes."]}}